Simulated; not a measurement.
{"formula": "YSc3S4", "space_group": "Cmmm", "property": "Bader charges", "method": {"name": "r²SCAN, with Bader's analysis of the density", "program": "our DFT code", "known_error": "In our tests on over 100 crystals, our DFT code's and VASP's mean charges of an element differed by 0.01 e in the median, and by about 0.3 e at most, in perchlorates, where our DFT code's match a calculation with all the electrons."}, "notes": ["A Bader charge is not an oxidation state: in a salt it's usually smaller, and in an alloy it also counts how the atoms share the space.", "Our own script averages the atoms' charges, and gives any maximum of the density on a bond between two like atoms of a non-metal or metalloid to those atoms.", "Electrons between the atoms, as in an electride, count as an atom's unless the density has a maximum there."], "values": {"mean_charges_e": {"Y": 1.74, "Sc": 1.62, "S": -1.65}, "mean_basin_volumes_Å3": {"Y": 14.5, "Sc": 11.0, "S": 25.2}}, "structure": {"cell": {"a": 7.486, "b": 10.59, "c": 3.746}, "sites": [["Y", "2a", 0, 0, 0], ["Sc", "2b", 0.5, 0, 0], ["Sc", "4f", 0.25, 0.25, 0.5], ["S", "4h", 0.2612, 0, 0.5], ["S", "4i", 0, 0.2556, 0]], "relaxed_in": "r²SCAN", "starting_structure": "a calculated one from the Alexandria database"}, "ground_state": {"method": "r²SCAN", "program": "our DFT code", "energy_above_hull_meV_per_atom": 28, "magnetic_order": "none"}, "run_times": {"this_property": ["Our DFT code, r²SCAN single point with Bader charges (8 atoms, 600 k-points): 22 s on 4 vCPUs (AMD EPYC)."]}}